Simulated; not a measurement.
{"formula": "Rb3Ce2ScS6", "space_group": "C2/m", "property": "Bader charges", "method": {"name": "r²SCAN+rVV10, with Bader's analysis of the density", "program": "our DFT code", "known_error": "In our tests on over 100 crystals, our DFT code's and VASP's mean charges of an element differed by 0.01 e in the median, and by about 0.3 e at most, in perchlorates, where our DFT code's match a calculation with all the electrons."}, "notes": ["A Bader charge is not an oxidation state: in a salt it's usually smaller, and in an alloy it also counts how the atoms share the space.", "Our own script averages the atoms' charges, and gives any maximum of the density on a bond between two like atoms of a non-metal or metalloid to those atoms.", "The remaining notes are on the crystal's structure and ground state.", "r²SCAN leaves the 4f electron of trivalent Ce at the Fermi level, which can make an insulator a metal. A partly filled 4f shell has several states in r²SCAN, and a calculation can end in one that is up to 0.1 eV per atom above the lowest.", "Beside the open 4f shell of trivalent Ce, Eu or Yb, the gap in r²SCAN+rVV10 usually opens at the 4f levels, and was 4 to 8 times too narrow in our tests on five oxides.", "r²SCAN+rVV10 can choose the wrong magnetic order, or give one to a crystal that really has none."], "caution": "The crystal's structure or ground state is in some doubt; see the notes after the results.", "structure": {"cell": {"a": 7.118, "b": 12.325, "c": 7.953, "beta": 107.4}, "sites": [["Rb", "2a", 0, 0, 0], ["Rb", "4g", 0, 0.33, 0], ["Ce", "4h", 0, 0.1664, 0.5], ["Sc", "2d", 0, 0.5, 0.5], ["S", "4i", 0.2534, 0, 0.6945], ["S", "8j", 0.2203, 0.3442, 0.6932]], "relaxed_in": "r²SCAN+rVV10", "starting_structure": "a calculated one from the Alexandria database"}, "values": {"mean_charges_e": {"Rb": 0.8, "Ce": 1.88, "Sc": 1.91, "S": -1.34}, "mean_basin_volumes_Å3": {"Rb": 27.6, "Ce": 20.5, "Sc": 10.7, "S": 33.0}}, "ground_state": {"method": "r²SCAN+rVV10", "program": "our DFT code", "energy_above_hull_meV_per_atom": 22, "magnetic_order": "ferromagnetic", "kind_of_order_is_decided_in_this_method": false}, "notes_on_the_results": {"notes": ["The remaining notes are on the crystal's structure and ground state.", "The magnetic order is undecided, since the lowest states are too close to rank with confidence.", "The gap depends on the order: in r²SCAN+rVV10 and on the same k-points, another state, with opposed spins and no net moment, has a gap that is 0.09 eV wider."]}, "run_times": {"this_property": ["Our DFT code, r²SCAN+rVV10 single point with Bader charges (12 atoms, 108 k-points, spin-polarised): 50 s on 16 vCPUs (Intel Xeon)."]}}